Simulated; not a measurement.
{"formula": "LaAgGa3", "space_group": "I4mm", "property": "electric field gradients and quadrupole couplings", "method": {"name": "r²SCAN", "program": "dft", "known_error": "In our tests on 74 crystals, 83 quadrupole couplings of various elements lay typically 10% from the measured ones, and within 25% four times in five, though small ones can be far off."}, "notes": ["The gradients are for atoms at rest. Vzz is the tensor's principal value of largest size. A coupling is the size of eQVzz/h, for the isotope's tabulated quadrupole moment Q (Stone, IAEA, INDC(NDS)-0833, 2021). A site's number counts its element's sites in the structure's order."], "caution": "Some of these results are doubtful; see the notes after them.", "structure": {"cell": {"a": 4.367, "c": 10.843}, "sites": [["La", "2a", 0, 0, 0], ["Ag", "2a", 0, 0, 0.3637], ["Ga", "2a", 0, 0, 0.5974], ["Ga", "4b", 0, 0.5, 0.2367]], "relaxed_in": "r²SCAN", "starting_structure": "a calculated one from the Alexandria database"}, "values": {"sites": {"La": {"Vzz_1e21_V_per_m2": 5.21, "asymmetry": 0.0, "isotope": "139La", "quadrupole_coupling_size_MHz": 26.0, "highest_NQR_line_MHz": 5.57}, "Ag": {"Vzz_1e21_V_per_m2": -2.07, "asymmetry": 0.0}, "Ga1": {"Vzz_1e21_V_per_m2": -1.47, "asymmetry": 0.0, "Vzz_axis": "along c (towards a neighbouring Ag)", "isotope": "69Ga", "quadrupole_coupling_size_MHz": 6.09, "highest_NQR_line_MHz": 3.05}, "Ga2": {"Vzz_1e21_V_per_m2": -6.48, "asymmetry": 0.76, "Vzz_axis": "along c", "isotope": "69Ga", "quadrupole_coupling_size_MHz": 26.8, "highest_NQR_line_MHz": 14.6}}}, "ground_state": {"method": "r²SCAN", "program": "dft", "energy_above_hull_meV_per_atom": 33, "magnetic_order": "none"}, "notes_on_the_results": {"notes": ["By Löwdin's projections, Ga1's p orbital along the axis of Vzz holds 0.82 electrons, and the two across it 0.73 each on average; Ga2's p orbital along the axis of Vzz holds 0.87 electrons, and the two across it 0.68 each on average. These counts move charge from anions to cations, so they compare only between sites with like neighbours, and to about 0.03 electron. In our tests an imbalance of under 0.2 electron followed the gradient poorly.", "At La and Ag, a coarser mesh of k-points may change the gradient by up to a quarter, or by 0.04 × 10²¹ V/m² where it is small.", "The remaining notes are on the crystal's structure and ground state.", "The crystal lies 33 meV per atom above another structure of this formula, one built by analogy with a form of SmAgGa₃, in space group I-4m2."]}, "run_times": {"this_property": ["r²SCAN single point with electric field gradients, 2 runs (5 atoms): 41 s (1,944 k-points) and 51 s (4,000 k-points) on 4 vCPUs (Intel Xeon).", "r²SCAN single point (5 atoms, 864 k-points): 21 s on 4 vCPUs (AMD EPYC).", "Together these used 7.5 vCPU-minutes."]}}